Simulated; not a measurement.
{"formula": "ZnAl2Se3S", "space_group": "P1", "property": "surface energy and band edges", "of": {"face": "(0 0 1)", "terminations": ["half a plane of Al, with Se at 1.22 Å beneath it as cut", "half a plane of Al, with 2 Se at 1.31 Å beneath it as cut"]}, "method": {"name": "r²SCAN on a slab, with HSE06 for the band edges that are marked so", "program": "dft", "known_error": "In our tests on ten faces, ionisation energies were on average 0.4 eV off in HSE06 and 0.8 in r²SCAN, and up to 1.1 and 1.7 too low (MgO), and seven faces' affinities 0.3 and 0.4 eV off on average, and up to 0.9 and 1.2; the surface energy is untested."}, "notes": ["The band edges are the crystal's own, and leave out the face's states in the gap, which either side may hold.", "The cut leaves half of one plane on each side, and a face that ends in a whole plane can have very different values.", "The cut breaks 4.9 Al–Se (2.39 to 2.40 Å) and 1.6 Al–S (2.27 Å) bonds per nm², for the two new faces together.", "The slab's two sides differ, so its energy and stress are their means, and any pair of numbers is in the order of the terminations.", "The slab is bare and stoichiometric. A learned potential (PET-OMat) chose its cut and starting positions, from which r²SCAN relaxed it, with its middle held. A reconstruction may have been missed.", "The remaining notes are on the crystal's structure and ground state.", "The gap in r²SCAN is typically 20 to 30% too narrow, by our tests."], "caution": "Some of these results are doubtful; see the notes after them.", "structure": {"cell": {"a": 5.504, "b": 5.517, "c": 6.625, "alpha": 114.62, "beta": 113.78, "gamma": 90.62}, "sites": [["Zn", "1a", 0, 0, 0], ["Al", "1a", 0.5109, 0.5101, 0.9999], ["Al", "1a", 0.7537, 0.2659, 0.5098], ["Se", "1a", 0.1349, 0.1237, 0.7368], ["Se", "1a", 0.3843, 0.8765, 0.2668], ["Se", "1a", 0.8911, 0.4033, 0.2669], ["S", "1a", 0.63, 0.6201, 0.7523]], "relaxed_in": "r²SCAN", "starting_structure": "a calculated one from the Open Quantum Materials Database", "slab": {"atoms": 56, "thickness_A": 21.5, "surface_cell": {"a": 5.52, "b": 11.01, "gamma": 89.4}}}, "values": {"mean_surface_energy_J_per_m2": 0.8, "ionisation_energy_eV": [7.63, 6.58], "electron_affinity_eV": [4.66, 3.61], "ionisation_energy_hse06_eV": [8.01, 6.93], "electron_affinity_hse06_eV": [4.57, 3.49], "filled_surface_states_above_valence_top_eV": 1.45, "empty_surface_states_below_conduction_bottom_eV": 0.45, "mean_tensile_surface_stress_averaged_over_directions_N_per_m": -0.1, "outer_atoms_move_out_from_slab_middle_A": [{"Al": -2.48}, {"Al": -1.94}]}, "ground_state": {"method": "r²SCAN", "program": "dft", "energy_above_hull_meV_per_atom": 6, "magnetic_order": "none"}, "notes_on_the_results": {"notes": ["Relaxing forms new Al–Se bonds of 2.41 Å in place of severed ones.", "It moves Al atoms by up to 2.6 Å, so the values are of a face that has rearranged, and may no longer end as it was cut."]}, "run_times": {"this_property": ["The learned potential PET-OMat, first guess at the structure, which DFT may not use (7 atoms): 6 s on 4 vCPUs (AMD EPYC).", "The learned potential PET-OMat, screening and relaxations of candidate slabs, 6 runs (at most 128 atoms): from 41 s (1 face) to 3.6 min (13 faces) on 16 vCPUs, summing to 8.9 min.", "r²SCAN single point, 25 runs: from 20 s (42 atoms, 6 k-points, cell with vacuum) to 2.1 min (35 atoms, 90 k-points, cell with vacuum) on 16 vCPUs (AMD EPYC), summing to 24 min.", "r²SCAN single point, 6 runs: from 10 s (7 atoms, 80 k-points) to 16 s (14 atoms, 40 k-points) on 4 vCPUs (AMD EPYC), summing to 75 s.", "r²SCAN relaxation in a fixed cell, 2 runs (6 k-points, cell with vacuum): 52 s (56 atoms, 8 steps) and 53 s (42 atoms, 11 steps) on 16 vCPUs (AMD EPYC).", "r²SCAN single point with band energies (56 atoms, 8 k-points, bands at 22 k-points, cell with vacuum): 99 s on 16 vCPUs (AMD EPYC).", "r²SCAN single point with band energies, 2 runs (7 atoms, bands at 1 k-point): 10 s (48 k-points) and 11 s (4×4×4 k-mesh) on 4 vCPUs (AMD EPYC).", "HSE06 single point (7 atoms, 4×4×4 k-mesh): 16 s on 16 vCPUs (AMD EPYC).", "HSE06 single point (42 atoms, 6 k-points, cell with vacuum): 1.9 min on 16 vCPUs (AMD EPYC).", "Together these used 10 vCPU-hours.", "These runs were for 8 cuts of its faces together."]}}